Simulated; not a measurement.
{"formula": "Pd5GaAs", "space_group": "P4/mmm", "property": "Seebeck coefficient against doping and temperature", "of": {"carriers": "electrons"}, "method": {"name": "Boltzmann equation at a constant relaxation time, on r²SCAN's bands with spin–orbit coupling", "program": "The DFT code and BoltzTraP2 26.3.1", "known_error": "In our tests on six undoped semimetals at 300 K, it had the wrong sign in four, and missed the measured coefficients by 9 to 177 μV/K. In later tests with the DFT code on ScAs and WSi₂, whose bands overlap by over 1 eV, it had the right signs, and missed their small coefficients by up to 7 μV/K. Our only test on a doped crystal whose bands overlap by over 0.1 eV in r²SCAN was Cu₃SbSe₄, which is really a semiconductor, and there it missed measured coefficients by up to 340 μV/K."}, "notes": ["Each mass is that of one parabolic band with as many electrons and the same conductivity or Seebeck coefficient. Those are of the electrons alone, and count the undoped crystal's own among them.", "The values without an axis are for grains of all orientations side by side.", "While one sign of carrier conducts, the coefficient depends on how the relaxation time changes with energy, and not on its length. The second set of values has scattering in proportion to the density of states, which in doped crystals missed measurements by more, nearly always falling short, and sometimes had the wrong sign. Among undoped semimetals it had the measured sign in CoSi, NbP, NbAs, TaAs and ScAs, but on r²SCAN's bands not in Fe₂VAl.", "Doping only moves the Fermi level in the static crystal's bands, which is crude at 10²¹ per cm³. Phonon drag and polarons are left out, and whether the crystal can be so doped or so heated isn't calculated."], "caution": "Some of these results are doubtful; see the notes after them.", "structure": {"cell": {"a": 3.957, "c": 6.889}, "sites": [["Pd", "1a", 0, 0, 0], ["Pd", "4i", 0, 0.5, 0.2786], ["Ga", "1c", 0.5, 0.5, 0], ["As", "1b", 0, 0, 0.5]], "relaxed_in": "r²SCAN", "starting_structure": "a calculated one from the Materials Project"}, "values": {"net_doping_per_cm3": [1e+18, 1e+19, 1e+20, 1e+21], "seebeck_coefficient_microvolt_per_K": {"300 K": [3, 3, 3, -2], "600 K": [6, 6, 5, -2], "900 K": [9, 9, 8, -3]}, "seebeck_coefficient_with_scattering_by_density_of_states_microvolt_per_K": {"300 K": [9, 9, 10, 17], "600 K": [17, 17, 18, 26], "900 K": [22, 22, 23, 31]}, "seebeck_coefficient_by_axis_microvolt_per_K": {"a": {"300 K": [2, 2, 1, -4], "600 K": [3, 3, 2, -6], "900 K": [5, 4, 3, -8]}, "c": {"300 K": [6, 6, 5, 1], "600 K": [12, 12, 11, 4], "900 K": [17, 17, 16, 5]}}, "conductivity_over_relaxation_time_1e18_per_ohm_m_s": {"300 K": [190, 190, 190, 190], "600 K": [200, 200, 190, 190], "900 K": [200, 200, 200, 200]}, "conductivity_over_relaxation_time_by_axis_1e18_per_ohm_m_s": {"a": {"300 K": [180, 180, 170, 180], "600 K": [180, 180, 180, 180], "900 K": [180, 180, 180, 190]}, "c": {"300 K": [220, 220, 220, 210], "600 K": [230, 230, 230, 220], "900 K": [240, 240, 230, 220]}}, "undoped_seebeck_coefficient_microvolt_per_K": {"300 K": 3, "600 K": 6, "900 K": 9}, "undoped_seebeck_coefficient_with_scattering_by_density_of_states_microvolt_per_K": {"300 K": 9, "600 K": 17, "900 K": 22}, "undoped_seebeck_coefficient_by_axis_microvolt_per_K": {"a": {"300 K": 2, "600 K": 3, "900 K": 5}, "c": {"300 K": 6, "600 K": 12, "900 K": 17}}, "undoped_conductivity_over_relaxation_time_1e18_per_ohm_m_s": {"300 K": 190, "600 K": 200, "900 K": 200}, "undoped_conductivity_over_relaxation_time_by_axis_1e18_per_ohm_m_s": {"a": {"300 K": 180, "600 K": 180, "900 K": 180}, "c": {"300 K": 220, "600 K": 230, "900 K": 240}}, "undoped_carriers_of_each_sign_per_cm3": {"300 K": 1.5e+21, "600 K": 1.6e+21, "900 K": 1.6e+21}, "fermi_level_above_the_conduction_band_bottom_eV": {"300 K": [0.97, 0.97, 0.98, 1.08], "600 K": [0.97, 0.97, 0.98, 1.08], "900 K": [0.96, 0.96, 0.97, 1.07]}, "conductivity_mass_in_electron_masses": {"300 K": [0.57, 0.58, 0.58, 0.64], "600 K": [0.58, 0.58, 0.59, 0.65], "900 K": [0.6, 0.6, 0.6, 0.66]}, "seebeck_mass_in_electron_masses": {"300 K": [0.68, 0.69, 0.71, 0.96], "600 K": [0.71, 0.72, 0.74, 0.95], "900 K": [0.78, 0.78, 0.8, 1.0]}, "doping_at_that_power_factor_per_cm3": {"300 K": 1e+21, "600 K": 1e+21, "900 K": 1e+21}, "seebeck_coefficient_at_that_power_factor_microvolt_per_K": {"300 K": -2, "600 K": -2, "900 K": -3}, "overlap_of_these_bands_eV": 1.74}, "ground_state": {"method": "r²SCAN", "program": "dft", "energy_above_hull_meV_per_atom": 0, "magnetic_order": "none"}, "notes_on_the_results": {"notes": ["The undoped crystal's own electrons and holes change the coefficient by 10 μV/K or more up to 10²¹ per cm³ at 300 K, up to 10²¹ at 600 K and up to 10²¹ at 900 K, and the second set's often at heavier doping and lower temperature too. Those values, of which some even have their sign reversed, hang on the overlap, and on giving electrons and holes the same relaxation time. r²SCAN can close a real gap.", "The bands have an overlap of 1.74 eV, against an overlap of 1.75 eV without spin–orbit coupling. A narrow gap or an overlap can change much with the method, and these results with it.", "Within 0.3 eV of their bottom, the conduction bands have minima at a point near k = (0.5, 0.45, 0) (one valley). Here k is in the reciprocal axes of the conventional cell. Valleys with a barrier of under 15 meV between them count as one.", "BoltzTraP2 interpolated the bands from 818 k-points that symmetry leaves distinct, and misses further points in and around the overlap by about 9 meV.", "If the real crystal has a gap, even HSE06 may leave it too narrow or closed, since the structure was relaxed without one, which can move the bonds that set it.", "The undoped values hang on the overlap, and the coefficient above all on the assumption that electrons and holes have the same relaxation time.", "The highest power factor is sought among the dopings of 10¹⁷ to 10²¹ per cm³ that give the coefficient the carriers' own sign, and leave the Fermi level within 0.5 eV of the overlap. At 300, 600 and 900 K it is still rising at one of those limits. At 300, 600 and 900 K its coefficient is under 100 μV/K in size, so the carriers' own conduction of heat would leave a poor thermoelectric."]}, "run_times": {"this_property": ["r²SCAN+SOC single point with band energies, 4 runs (7 atoms, 486 k-points): from 15 s (bands at 50 k-points) to 33 s (bands at 270 k-points) on 16 vCPUs (AMD EPYC), summing to 1.9 min.", "BoltzTraP2, band interpolation and Boltzmann transport (7 atoms, 15 bands, 818 irreducible k-points): 30 s on 4 vCPUs (AMD EPYC).", "BoltzTraP2, band interpolation and search for valleys (7 atoms, 15 bands, 818 irreducible k-points): 22 s on 4 vCPUs (AMD EPYC).", "Together these used 33 vCPU-minutes."]}}